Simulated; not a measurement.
{"formula": "Eu3AuO6", "space_group": "P-1", "property": "Bader charges", "method": {"name": "r²SCAN, with Bader's analysis of the density", "program": "our DFT code", "known_error": "In our tests on over 100 crystals, our DFT code's and VASP's mean charges of an element differed by 0.01 e in the median, and by about 0.3 e at most, in perchlorates, where our DFT code's match a calculation with all the electrons."}, "notes": ["Sites are numbered by element in the order of the structure's list, and are given only where an element's atoms differ by 0.05 e or more.", "A Bader charge is not an oxidation state: in a salt it's usually smaller, and in an alloy it also counts how the atoms share the space.", "Our own script averages the atoms' charges, and gives any maximum of the density on a bond between two like atoms of a non-metal or metalloid to those atoms.", "The values leave out spin–orbit coupling.", "The remaining notes are on the crystal's structure and ground state.", "r²SCAN puts Eu's filled 4f levels too high, which narrows the gap of a compound of divalent Eu or closes it, and its volume can be 5% too small. It also binds trivalent Eu too weakly, by about 0.6 eV for each Eu atom beyond its usual error, in our test against measurement.", "Beside the open 4f shell of trivalent Ce, Eu or Yb, the gap in r²SCAN usually opens at the 4f levels, and was 4 to 8 times too narrow in our tests on five oxides.", "r²SCAN can choose the wrong magnetic order, or give one to a crystal that really has none."], "caution": "The crystal's structure or ground state is in some doubt; see the notes after the results.", "values": {"mean_charges_e": {"Eu": 2.07, "Au": 1.11, "O": -1.22}, "charges_of_unlike_sites_e": {"O1": -1.16, "O2": -1.18, "O3": -1.33}, "mean_basin_volumes_Å3": {"Eu": 15.0, "Au": 18.0, "O": 13.2}}, "structure": {"cell": {"a": 3.732, "b": 5.598, "c": 7.016, "alpha": 91.1, "beta": 103.29, "gamma": 90.82}, "sites": [["Eu", "1a", 0, 0, 0], ["Eu", "2i", 0.3867, 0.4741, 0.7313], ["Au", "1b", 0, 0, 0.5], ["O", "2i", 0.1269, 0.7884, 0.2943], ["O", "2i", 0.16, 0.2976, 0.3833], ["O", "2i", 0.4859, 0.7456, 0.9801]], "relaxed_in": "r²SCAN", "starting_structure": "a measured one from the Crystallography Open Database"}, "ground_state": {"method": "r²SCAN", "program": "our DFT code", "energy_above_hull_meV_per_atom": 0, "magnetic_order": "ferromagnetic"}, "notes_on_the_results": {"notes": ["The remaining notes are on the crystal's structure and ground state.", "Its Eu has a moment of about 6 μB, which marks it as trivalent, or nearly so. The real trivalent ion has no moment in its ground state, since its orbital moment, which is left out here, cancels its spin. r²SCAN also puts its one empty majority-spin 4f level at or just above the Fermi level, which closes any real gap or makes it far too narrow."]}, "run_times": {"this_property": ["Our DFT code, r²SCAN single point with Bader charges (10 atoms, 320 k-points, spin-polarised): 1.8 min on 16 vCPUs (AMD EPYC)."]}}